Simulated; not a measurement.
{"title": "Condensation, on AlN(10-10), with one NH₂ on each top Al and one H on each top N: first AlMe₃ monomer binds at N–H and loses Me as CH₄; then NH₃ replaces the grafted group's Me with NH₂, releasing CH₄ (twice); and in this step the grafted group loses NH₂ as NH₃ to another N–H", "sort": "condensation", "process": "Steps of this sort occur in a film's cross-linking during atomic layer deposition. These molecules and this surface are one of many combinations that were calculated for comparison, and need not be a working process.", "equation": "N–H* + N–Al(NH₂)₂* → (N)₂Al(NH₂)* + NH₃", "notation": "A star marks what is bound to the surface. The atoms before a grafted atom count the surface's hydrogens that its ligands have taken, and it may be bonded to more. Me is methyl.", "surface": "AlN(10-10), with one NH₂ on each top Al and one H on each top N, carrying the product of N–H* + AlMe₃ → N–AlMe₂* + CH₄, and then of N–AlMe₂* + NH₃ → N–AlMe(NH₂)* + CH₄, and then of N–AlMe(NH₂)* + NH₃ → N–Al(NH₂)₂* + CH₄. Its Al atom is bonded to one N and one NH₂ of the face's own", "molecules": ["AlMe₃, trimethylaluminium (TMA)", "NH₃, ammonia"], "series": [{"series": "on several surfaces: first AlMe₃ monomer binds at X–H and loses Me as CH₄; then NH₃ replaces the grafted group's Me with NH₂, releasing CH₄ (twice); and in this step the grafted group loses NH₂ as NH₃ to another X–H", "what_changes": "the surface", "here": "AlN(10-10), with one NH₂ on each top Al and one H on each top N"}, {"series": "on AlN(10-10), with one NH₂ on each top Al and one H on each top N: first MMe₃ binds at N–H and loses Me as CH₄; then NH₃ replaces the grafted group's Me with NH₂, releasing CH₄ (twice); and in this step the grafted group loses NH₂ as NH₃ to another N–H", "what_changes": "the central atom M", "here": "Al"}], "method": {"slab": "The slab was cut from the bulk crystal, with 4 bilayers and the same ending on its back. That and the lowest 2 bilayers are held. The best arrangements from annealing with the learned potential PET-MAD-S were at most 0.01 eV lower in DFT. The cell has r²SCAN+rVV10's own lattice constants. For this record DFT relaxed all but the 72 held atoms of the slab's 150 (Al₄₉N₆₂H₃₉), in a periodic cell of 10.56 by 9.95 Å at 118° (0.93 nm²) that is 27.5 Å high. Any DFT that went into making the slab beforehand, as for its lattice constants, was done in our DFT code, another plane-wave PAW code.", "dft": "Plane-wave PAW DFT in VASP 6.6.1, with a cutoff of 500 eV, the Γ point alone, Gaussian smearing of 0.01 eV and a dipole correction. Each gas is one molecule in a box, at the same cutoff. The PAW datasets are VASP's Al, H_GW and N_GW_new, whose projectors are applied in real space on slabs. Structures were converged on r²SCAN+rVV10's own forces, to 0.03 eV/Å unless a doubt says otherwise, by our optimiser, in which a learned potential only chooses the next point. Each energy is then a single point from a fresh start, with its total moment held at a whole number. Where a closed shell on a slab had orbitals that polarise easily, or a narrow gap, a start with opposed moments was tried too, and a triplet if that won, if the gap was narrow or, in r²SCAN+rVV10, if one atom had filled and empty levels close together. A molecule with a small gap was tried at other total moments. Other methods began from r²SCAN+rVV10's moments, and on a slab kept an open shell's total. The lowest state is given, and that search can miss a lower one. The values in HSE06-D3(BJ), rev-vdW-DF2 and RPBE are such single points on r²SCAN+rVV10's structures, and not those methods' own minima or saddles. RPBE has no dispersion term, so can put a state that dispersion binds, as it does a large adsorbed molecule, far too high. Short launches in RPBE start each run, seed its spins, and print the charges of r²SCAN+rVV10's orbitals, which they then hold still. Their energies and forces, of which VASP can warn, aren't used.", "search": "Paths were searched with the potential PET-MAD (PET-MAD-S 1.6, learned from r²SCAN without spin), with D3(BJ) added. From 22 choices of reacting atoms it relaxed 251 poses with the bonds half made, tried to climb from 35 of them to saddles, and drove the bonds from 20 other starts, and found 34 paths, repeats included. The choices were of these sorts: at an NH₂ bonded to two Al, with that group's own hydrogen; at an NH₂ bonded to one Al, with that group's own hydrogen; at an NH bonded to three Al, with that group's own hydrogen; at an NH₂ bonded to two Al, with the proton of a neighbour, an NH₂ bonded to one Al; at an NH₂ bonded to one Al, with the proton of a neighbour, an NH₂ bonded to one Al; at an NH bonded to three Al, with the proton of a neighbour, an NH₂ bonded to one Al; at an NH₂ bonded to two Al, with the proton of a neighbour, an NH bonded to three Al; at an NH₂ bonded to one Al, with the proton of a neighbour, an NH bonded to three Al. A second learned potential made 173 further searches for saddles. The path that is given began as the second potential's proposal. 8 of the lowest paths were then tried in DFT. The record gives one that runs downhill from the gas if there is one, and otherwise the lowest, preferring those without side reactions. Each saddle has a negative curvature in DFT, and was followed down on both sides. A lower path, or another reaction altogether, may exist.", "zero_point_terms": "They are harmonic, from the vibrations of 20 atoms at and around the reacting bonds, with all the others held. Each is for r²SCAN+rVV10's own states, and needn't suit a method whose value is between others. DFT's are from central differences of 0.03 Å, which soften the turning of an X–H, so that a free H₂'s or HF's reads up to about 200i cm⁻¹. "}, "known_errors": ["This sort of step hasn't been checked against measurements. Where 17 of our saddles' energies from the gas were set against experiments, mostly for small molecules on silicon and metals, r²SCAN+rVV10 was off by 0.38 eV on average (70% of their mean size), and too low in 16. On the same structures the error was 0.30 eV (55%) in rev-vdW-DF2, 0.28 eV (51%) in RPBE. These checks, and any counts of repeated searches, are from calculations in our DFT code, another code. On our DFT code's structures for 81 cases, VASP's barriers and energies differed from that code's by a mean 0.016 eV in r²SCAN+rVV10 (1.4% of their mean size), by 0.009 eV or less in HSE06-D3(BJ) and RPBE (under 1%), and by 0.031 eV in rev-vdW-DF2 (3%). In the 38 quickest of 64 cases that were repeated whole, r²SCAN+rVV10's values differed by a median 0.013 eV (1%). But three of those searches ended with another path or site, and had values up to fourfold, or 1.5 eV, apart.", "In 97 random steps of this kind, searched with one potential, a second search with twice the tries found a path more than 0.1 eV lower, or one with no barrier, in 16, where barriers averaged 0.9 eV. Three slower ones hadn't ended, and neither search can find a mechanism that wasn't among its routes.", "In our DFT code, a finer k-mesh moved barriers and reaction energies by under 0.01 eV on average (under 1%), and by 0.17 eV at most.", "Energies are electronic ones, extrapolated to no smearing, with no zero-point, thermal or entropy terms and no spin–orbit coupling. They hold for this slab and coverage, and the slab's size wasn't varied for this case."], "doubts": ["Some of these results are doubtful; see the notes after them."], "reacting_bonds": {"site_and_mechanism": "at an NH₂ bonded to one Al, with the proton of a neighbour, an NH bonded to three Al", "bonds_to_form": ["H117–N148", "Al144–N106"], "bonds_to_break": ["N93–H117"], "bonds_free_to_break_or_stay": ["Al144–N148"]}, "outcome": "One saddle was found on the path. The path's largest rise is from the surface before the step to the products apart.", "values": [{"quantity": "barrier", "definition": "The energy of the saddle less that of the surface before the step. The path itself starts 0.10 eV above the latter, and no barrier between those two was calculated.", "eV": null}, {"quantity": "reverse barrier", "definition": "The energy of the saddle less that of the path's end.", "eV": null}, {"quantity": "largest rise", "definition": "Each method's own largest rise from one state to a later one, between the reactants and the products, among the states that it calculated. In r²SCAN+rVV10 it's from the surface before the step to the products apart.", "eV": {"r²SCAN+rVV10": 2.69, "HSE06-D3(BJ)": 2.68, "rev-vdW-DF2": 2.47, "RPBE": 1.73}, "agreement": "The slab's 3 methods with dispersion span 0.22 eV, or 8% of r²SCAN+rVV10's value.", "zero_point_term_to_add_eV": {"r²SCAN+rVV10": -0.11}}, {"quantity": "reaction energy", "definition": "The energy of the products apart less that of the surface before the step. It's negative where the step releases energy. The surface after was relaxed from this path's end, and may not be in its lowest form.", "eV": {"r²SCAN+rVV10": 2.69, "HSE06-D3(BJ)": 2.68, "rev-vdW-DF2": 2.47, "RPBE": 1.73}, "agreement": "The slab's 3 methods with dispersion agree on the sign, and span 0.22 eV, or 8% of r²SCAN+rVV10's value. RPBE, without dispersion, has the same sign as r²SCAN+rVV10.", "zero_point_term_to_add_eV": {"r²SCAN+rVV10": -0.11}}, {"quantity": "reaction energy to the lowest product found", "definition": "The same equation's energy, to the lowest product of a separate search over sites and conformers, which a learned potential proposed and DFT relaxed. No path to that product was calculated. This case's series take this value. Its route or site, before it relaxed: at an NH₂ bonded to one Al, with that group's own hydrogen. In it N106 is bonded to H108, Al88 and Al144; Al144 is bonded to N145, N106, N94 and N103.", "eV": {"r²SCAN+rVV10": 1.65, "HSE06-D3(BJ)": 1.63, "rev-vdW-DF2": 1.48, "RPBE": 0.86}, "agreement": "The slab's 3 methods with dispersion agree on the sign, and span 0.17 eV, or 10% of r²SCAN+rVV10's value. RPBE, without dispersion, has the same sign as r²SCAN+rVV10."}, {"quantity": "reaction energy before anything leaves", "definition": "The energy of the path's end less that of the surface before the step.", "eV": {"r²SCAN+rVV10": 0.32, "HSE06-D3(BJ)": 0.32, "rev-vdW-DF2": 0.29}, "zero_point_term_to_add_eV": {"r²SCAN+rVV10": 0.03}}, {"quantity": "desorption energy of what leaves", "definition": "The energy of the products apart less that of the path's end. It includes the surface's relaxation afterwards, and no barrier to it was searched for.", "eV": {"r²SCAN+rVV10": 2.37, "HSE06-D3(BJ)": 2.36, "rev-vdW-DF2": 2.18, "RPBE": 1.47}, "agreement": "The slab's 3 methods with dispersion agree on the sign, and span 0.19 eV, or 8% of r²SCAN+rVV10's value. RPBE, without dispersion, has the same sign as r²SCAN+rVV10.", "zero_point_term_to_add_eV": {"r²SCAN+rVV10": -0.14}}], "notes": ["No rate is given, since the barrier or the vibrations that were calculated don't support one.", "HSE06-D3(BJ)'s exact exchange is on VASP's coarser grid (PRECFOCK = Fast). "], "states": {"about": "All of these are r²SCAN+rVV10's, unless a key names another method. An atom's number is its place in the cell, and a bonded neighbour is any atom within about 1.3 times the sum of the covalent radii, which at a saddle can be a mere contact. Energies count from the surface before the step, with any arriving gas far away. An imaginary wavenumber is from DFT's curvature along a direction that the optimiser's model gave, so its size is roughly a lower limit. Stiff vibrations are the harmonic ones above 1300 cm⁻¹, of the atoms around the reacting bonds alone. A slab's gap and edges are those of the whole thin slab at its k-points, surface states and underside included, so they aren't the material's own. Where a molecule has no bound empty level, its LUMO is a state of its box. The dipole is the whole cell's, and is positive where its positive end is on top. Bader's charges are from VASP's smooth valence density, in basins that critic2 found, and in tests lay up to 0.23 e from those of our DFT code (about 6% of Si's, and 10% of H's). ", "in_order": [{"state": "the surface before the step", "is": "a minimum", "energy_eV": 0.0, "lengths_Å": {"H117–N148": 5.37, "Al144–N106": 3.15, "N93–H117": 1.03, "Al144–N148": 1.85}, "bonded_neighbours_Å": {"N93": "H117 1.03, Al87 1.88, Al78 1.88, Al76 1.88", "N106": "H107 1.01, H108 1.02, Al88 1.84", "H117": "N93 1.03", "Al144": "N145 1.83, N148 1.85, N94 1.91, N103 1.93", "N148": "H149 1.01, H150 1.02, Al144 1.85"}, "bader_charges_e": {"N93": -2.09, "N106": -1.65, "H117": 0.46, "Al144": 2.42, "N148": -1.56}, "gap_eV": {"r²SCAN+rVV10": 4.07, "HSE06-D3(BJ)": 4.83}, "band_edges_from_the_vacuum_eV": {"r²SCAN+rVV10": {"highest_filled": -5.08, "lowest_empty": -1.01}, "HSE06-D3(BJ)": {"highest_filled": -5.73, "lowest_empty": -0.9}}, "dipole_e_Å": 0.08}, {"state": "the path's start", "is": "a minimum", "energy_eV": 0.1, "lengths_Å": {"H117–N148": 2.8, "Al144–N106": 1.87, "N93–H117": 1.02, "Al144–N148": 2.24}, "other_bonds_since_the_reactants": "Al88–N148 formed, and Al88–N106 parted"}, {"state": "the saddle", "is": "a saddle", "lengths_Å": {"H117–N148": 1.29, "Al144–N106": 1.85, "N93–H117": 1.36, "Al144–N148": 3.53}, "angles_deg": {"N93–H117–N148": 162, "Al144–N148–H117": 155, "N148–Al144–N106": 78}, "imaginary_wavenumber_per_cm": 1107, "bonded_neighbours_Å": {"N93": "Al87 1.84, Al78 1.84, Al76 1.84", "N106": "H107 1.02, H108 1.02, Al144 1.85", "H117": "N148 1.29", "Al144": "N106 1.85, N145 1.86, N94 1.90, N103 1.91", "N148": "H150 1.02, H149 1.02, H117 1.29, Al88 1.89"}, "bader_charges_e": {"N93": -2.23, "N106": -1.57, "H117": 0.48, "Al144": 2.42, "N148": -1.58}, "gap_eV": {"r²SCAN+rVV10": 3.95, "HSE06-D3(BJ)": 4.64}, "dipole_e_Å": 0.18, "other_bonds_since_the_reactants": "Al88–N148 formed, and Al88–N106 parted"}, {"state": "the path's end", "is": "a minimum", "energy_eV": 0.32, "lengths_Å": {"H117–N148": 1.04, "Al144–N106": 1.82, "N93–H117": 2.02, "Al144–N148": 3.28}, "bonded_neighbours_Å": {"N93": "Al78 1.81, Al76 1.82, Al87 1.82", "N106": "H108 1.01, H107 1.02, Al144 1.82", "H117": "N148 1.04", "Al144": "N106 1.82, N145 1.86, N94 1.90, N103 1.91", "N148": "H149 1.02, H117 1.04, H150 1.05, Al88 1.95"}, "bader_charges_e": {"N93": -2.33, "N106": -1.67, "H117": 0.51, "Al144": 2.42, "N148": -1.55}, "gap_eV": {"r²SCAN+rVV10": 3.79, "HSE06-D3(BJ)": 4.47}, "dipole_e_Å": 0.28, "other_bonds_since_the_reactants": "Al88–N148 formed, and Al88–N106 parted"}, {"state": "the surface after the step", "is": "a minimum", "lengths_Å": {"Al144–N106": 1.83}, "bonded_neighbours_Å": {"N93": "Al78 1.80, Al76 1.80, Al87 1.82", "N106": "H108 1.02, H107 1.02, Al144 1.83", "Al144": "N145 1.82, N106 1.83, N103 1.91, N94 1.93"}, "bader_charges_e": {"N93": -2.34, "N106": -1.64, "Al144": 2.42}, "gap_eV": {"r²SCAN+rVV10": 3.29, "HSE06-D3(BJ)": 4.22}, "band_edges_from_the_vacuum_eV": {"r²SCAN+rVV10": {"highest_filled": -5.02, "lowest_empty": -1.74}, "HSE06-D3(BJ)": {"highest_filled": -5.66, "lowest_empty": -1.44}}, "dipole_e_Å": 0.09, "other_bonds_since_the_reactants": "Al88–N106 parted"}, {"state": "the leaving gas", "is": "a molecule of NH₃", "lengths_Å": {"H117–N148": 1.01}, "stiff_vibrations_per_cm": [1662, 1665, 3450, 3571, 3574], "bonded_neighbours_Å": {"H117": "N148 1.01", "N148": "H150 1.01, H117 1.01, H149 1.01"}, "bader_charges_e": {"H117": 0.41, "N148": -1.23}, "homo_lumo_gap_eV": {"r²SCAN+rVV10": 6.2, "HSE06-D3(BJ)": 6.75}}]}, "structures": {"about": "Positions in Å of the reacting groups and the atoms that hold them, with the vacuum along +z. The slab is periodic in its plane, so two bonded atoms may be printed a cell apart. The minima and saddles are r²SCAN+rVV10's.", "the path's start": "Al76 2.73 1.48 16.58; Al78 5.46 2.94 16.58; Al87 5.31 -0.06 17.52; Al88 2.92 4.43 17.46; N93 4.41 1.63 17.46; N94 2.03 6.08 17.47; N103 0.96 8.08 19.25; N106 3.39 6.98 20.35; H107 3.83 6.30 20.96; H108 3.12 7.73 20.98; H117 4.24 1.95 18.41; Al144 1.94 6.26 19.42; N145 0.53 5.46 20.35; N148 2.99 4.29 19.31; H149 3.92 4.28 19.71; H150 2.47 3.51 19.71", "the saddle": "Al76 2.76 1.49 16.57; Al78 5.44 2.92 16.57; Al87 5.24 0.07 17.49; Al88 2.94 4.37 17.48; N93 4.38 1.69 17.43; N94 2.06 6.04 17.57; N103 0.87 8.26 19.27; N106 3.36 6.93 20.25; H107 3.83 6.08 20.56; H108 3.21 7.46 21.11; H117 3.95 2.50 18.44; Al144 1.76 6.58 19.37; N145 0.59 5.45 20.26; N148 3.42 3.48 19.08; H149 4.16 3.90 19.64; H150 2.66 3.09 19.64", "the path's end": "Al76 2.79 1.50 16.58; Al78 5.43 2.90 16.59; Al87 5.24 0.08 17.48; Al88 2.92 4.38 17.44; N93 4.38 1.68 17.43; N94 2.05 6.04 17.56; N103 0.85 8.24 19.26; N106 3.37 6.82 20.21; H107 4.25 6.36 19.99; H108 3.36 7.00 21.21; H117 3.81 2.82 19.00; Al144 1.77 6.57 19.37; N145 0.56 5.49 20.29; N148 3.15 3.60 19.21; H149 3.48 4.21 19.96; H150 2.24 3.13 19.47"}, "notes_on_the_results": {"doubts": ["The step draws N103 and N106, which are to hold Al144, from 4.9 to 3.0 Å apart. Its energies include any strain of that, and may be far lower at a closer pair.", "This path's product lies 1.0 eV above the lowest that was found in r²SCAN+rVV10, so the rise to it is this path's alone, and the step's may be far lower."]}, "run_times": ["search for the lowest product with the learned potential PET-MAD and D3(BJ), 4 runs (150 to 157 atoms): 354 to 736 s each on 16 vCPUs (AMD EPYC, Intel Xeon).", "first guesses at the step's saddles with the learned potential PET-MAD and D3(BJ), 4 runs (150 to 157 atoms): 316 to 791 s each on 16 vCPUs (AMD EPYC, Intel Xeon).", "relaxations with a learned potential, and not DFT, 4 runs (146 to 152 atoms): 19 to 50 s each on one shared H100.", "checks of the proposed structures with the learned potential PET-MAD and D3(BJ), 5 runs (150 to 157 atoms): 39 to 182 s each on 8 vCPUs (AMD EPYC, Intel Xeon).", "r²SCAN+rVV10 relaxation in VASP, with the learned potential PET-MAD choosing the steps, 23 runs (144 to 152 atoms): 197 to 668 s each on 32 vCPUs (AMD EPYC, Intel Xeon).", "r²SCAN+rVV10 single point in VASP, after a rough start in RPBE, 26 runs (144 to 152 atoms): 193 to 645 s each on 32 vCPUs (AMD EPYC, Intel Xeon).", "r²SCAN+rVV10 relaxation of a molecule in VASP, with the learned potential PET-MAD choosing the steps, 3 runs (4 to 13 atoms): 111 to 1,055 s each on 8 vCPUs (AMD EPYC).", "r²SCAN+rVV10 single point of a molecule in VASP, after a rough start in RPBE, 3 runs (4 to 13 atoms): 79 to 161 s each on 8 vCPUs (AMD EPYC).", "relaxations with the learned potential PET-MAD and D3(BJ), 4 runs (146 to 152 atoms): 115 to 187 s each on 16 vCPUs (AMD EPYC).", "search for the step's paths with the learned potential PET-MAD and D3(BJ) (150 atoms): 5,273 s on 16 vCPUs (AMD EPYC).", "searches for saddles and their ends with a learned potential, and not DFT, 3 runs (150 atoms): 37 to 184 s each on one shared H100.", "turning groups about their bonds, with no energies: 2 s on 4 vCPUs (Intel Xeon).", "r²SCAN+rVV10 search for saddles and their ends in VASP, with the learned potential PET-MAD choosing the steps (150 atoms): 6,813 s on 32 vCPUs (Intel Xeon).", "rev-vdW-DF2 single point in VASP, after a rough start in RPBE, 5 runs (146 to 150 atoms): 118 to 193 s each on 16 vCPUs (AMD EPYC).", "RPBE single point in VASP, after a rough start in RPBE, 5 runs (146 to 150 atoms): 109 to 229 s each on 16 vCPUs (AMD EPYC).", "HSE06-D3(BJ) single point in VASP, after a rough start in RPBE, 5 runs (146 to 150 atoms): 297 to 542 s each on 32 vCPUs (AMD EPYC, Intel Xeon).", "rev-vdW-DF2 single point of a molecule in VASP, after a rough start in RPBE (4 atoms): 35 s on 8 vCPUs (Intel Xeon).", "RPBE single point of a molecule in VASP, after a rough start in RPBE (4 atoms): 20 s on 8 vCPUs (AMD EPYC).", "HSE06-D3(BJ) single point of a molecule in VASP, after a rough start in RPBE (4 atoms): 28 s on 8 vCPUs (AMD EPYC).", "r²SCAN+rVV10 force constants by finite differences in VASP, 4 runs (146 to 150 atoms): 6,568 to 8,641 s each on 32 vCPUs (AMD EPYC, Intel Xeon).", "r²SCAN+rVV10 force constants by finite differences in VASP (4 atoms): 553 s on 8 vCPUs (AMD EPYC)."]}